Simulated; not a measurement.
{"formula": "YAg4Al2", "space_group": "I4/mmm", "property": "plasma frequency and Fermi velocity", "method": {"name": "r²SCAN", "program": "The DFT code and BoltzTraP2 26.3.1", "known_error": "In our tests on 28 metals, its plasma frequencies missed the measured ones by 13% in the median and were mostly too high, most of all in the magnets Fe and FeSn, at 1.7 and 2.6 times the measured."}, "notes": ["BoltzTraP2 interpolated the bands from 405 irreducible k-points. The sums over the Fermi surface are at 300 K, without spin–orbit coupling. The plasma frequency is Drude's, unscreened. All electrons are taken to have one mean free path λ, which isn't calculated. Correlations that make electrons heavier are left out."], "structure": {"cell": {"a": 6.905, "c": 5.363}, "sites": [["Y", "2a", 0, 0, 0], ["Ag", "8h", 0.3023, 0.3023, 0], ["Al", "4d", 0, 0.5, 0.25]], "relaxed_in": "r²SCAN", "starting_structure": "a calculated one from the Alexandria database"}, "values": {"plasma_frequency_eV": 4.8, "rms_fermi_velocity_1e5_m_per_s": 6.47, "resistivity_times_mean_free_path_1e-16_ohm_m2": 15.2, "lowest_plasma_frequency_eV": 4.42, "highest_plasma_frequency_eV": 4.99, "resistivity_times_mean_free_path_along_best_axis_1e-16_ohm_m2": 14.5, "resistivity_times_mean_free_path_along_worst_axis_1e-16_ohm_m2": 16.7}, "ground_state": {"method": "r²SCAN", "program": "dft", "energy_above_hull_meV_per_atom": 38, "magnetic_order": "none"}, "notes_on_the_results": {"notes": ["The plasma frequency is 4.99 eV in the ab plane and 4.42 along c, with a root mean square of 4.80. On their own k-mesh, these sums have 0.39 states per eV and atom at the Fermi level.", "The resistivity times λ is 14.5 × 10⁻¹⁶ Ω m² in the ab plane and 16.7 along c, with a harmonic mean of 15.2."]}, "run_times": {"this_property": ["r²SCAN single point with band energies, 2 runs (7 atoms, 320 k-points): 12 s (bands at 75 k-points) and 13 s (bands at 163 k-points) on 4 vCPUs (AMD EPYC).", "r²SCAN single point with band energies, 3 runs (7 atoms, 320 k-points): from 10 s (bands at 320 k-points) to 13 s (bands at 405 k-points) on 16 vCPUs (AMD EPYC), summing to 35 s.", "BoltzTraP2, band interpolation and Boltzmann transport, 3 runs (7 atoms): from 8 s (3 bands, 75 irreducible k-points) to 9 s (4 bands, 405 irreducible k-points) on 4 vCPUs (Intel Xeon), summing to 26 s.", "Together these used 13 vCPU-minutes."]}}